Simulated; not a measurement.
{"formula": "ScFeBC", "space_group": "P4/nmm", "property": "plasma frequency and Fermi velocity", "method": {"name": "r²SCAN", "program": "The DFT code and BoltzTraP2 26.3.1", "known_error": "In our tests on 28 metals, its plasma frequencies missed the measured ones by 13% in the median and were mostly too high, most of all in the magnets Fe and FeSn, at 1.7 and 2.6 times the measured."}, "notes": ["BoltzTraP2 interpolated the bands from 228 irreducible k-points. The sums over the Fermi surface are at 300 K, without spin–orbit coupling. The plasma frequency is Drude's, unscreened. All electrons are taken to have one mean free path λ, which isn't calculated. Correlations that make electrons heavier are left out.", "These are the figures of the magnetic order that is given, and can change much with that order.", "The remaining notes are on the crystal's structure and ground state.", "r²SCAN puts the magnetic metals Cr, Fe and Co too low in energy beside many of their compounds, so one that has been made can seem unstable, most of all where that element is among its competing phases.", "r²SCAN can give a metal moments that are too large, or that the real one lacks, and can choose the wrong order."], "structure": {"origin_choice": 2, "cell": {"a": 3.344, "c": 7.8}, "sites": [["Sc", "2c", 0.25, 0.25, 0.3498], ["Fe", "2a", 0.75, 0.25, 0], ["B", "2c", 0.25, 0.25, 0.8221], ["C", "2c", 0.25, 0.25, 0.6347]], "relaxed_in": "r²SCAN", "starting_structure": "a calculated one from the Alexandria database"}, "values": {"plasma_frequency_eV": 3.67, "rms_fermi_velocity_1e5_m_per_s": 4.3, "resistivity_times_mean_free_path_1e-16_ohm_m2": 16.6, "lowest_plasma_frequency_eV": 3.51, "highest_plasma_frequency_eV": 3.75, "resistivity_times_mean_free_path_along_best_axis_1e-16_ohm_m2": 15.2, "resistivity_times_mean_free_path_along_worst_axis_1e-16_ohm_m2": 20.3, "spin_polarisation_of_current_percent": -11}, "ground_state": {"method": "r²SCAN", "program": "dft", "energy_above_hull_meV_per_atom": 77, "magnetic_order": "ferromagnetic"}, "notes_on_the_results": {"notes": ["The plasma frequency is 3.75 eV in the ab plane and 3.51 along c, with a root mean square of 3.67.", "The resistivity times λ is 15.2 × 10⁻¹⁶ Ω m² in the ab plane and 20.3 along c, with a harmonic mean of 16.6.", "The mean plasma frequency is 2.45 eV for the majority spin and 2.74 eV for the minority spin, which add in squares. In these sums the two spins have 0.09 and 0.21 states per eV and atom, with root-mean-square velocities of 5.22 and 3.84 × 10⁵ m/s. With one relaxation time, the current's spin polarisation is 11%, in favour of the minority spin."]}, "run_times": {"this_property": ["r²SCAN single point with band energies, 3 runs (8 atoms, 968 k-points, spin-polarised): from 7 s (bands at 92 k-points) to 11 s (bands at 320 k-points) on 16 vCPUs (AMD EPYC), summing to 25 s.", "BoltzTraP2, band interpolation and Boltzmann transport, 2 runs (8 atoms, 11 bands): 11 s (228 irreducible k-points) and 13 s (92 irreducible k-points) on 4 vCPUs (AMD EPYC).", "Together these used 8.3 vCPU-minutes."]}}